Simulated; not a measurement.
{"material": "amorphous C₄₉N₂₈Si₂₃ at 2.348 g/cm³", "family": "covalent amorphous films", "design": {"base": "C", "second": "N", "second_percent": 28, "third": "Si", "third_percent": 23, "fourth": null, "fourth_percent": 0, "packing": 74}, "nominal_atomic_percent": {"C": 49.0, "N": 28.0, "Si": 23.0}, "method": "One cell of this glass, which learned potentials quenched from the melt and DFT then relaxed. One cell's values scatter about the glass's. Springs hindered gas molecules from forming while it was hot, and where there is Si they also hinder any O from bonding to C or H. The density is an input. So fast a quench leaves far more dangling bonds than a real film has, and the composition may really crystallise or unmix. VASP then calculated the cells in r²SCAN+rVV10 at one k-point, without spin. A learned potential proposes how the ions follow a strain or a field, and directions in which it slides are pinned. That can leave one cell's modulus a fifth too high. The moduli are Voigt's averages, an upper bound. Neighbours are counted within 0.4 Å of the sum of their covalent radii but not across four-membered rings, and their means are over the atoms other than hydrogen. The mean bond length averages each kind of bond's median, and leaves out bonds to hydrogen. The formation energy is from the elements' crystals and molecules, with no correction. The electrons' responses are plain r²SCAN's. The spectrum is of independent electrons on a finer mesh, with the empty bands raised by HSE06's shift. The index is at 633 nm, from ε∞ in a finite field, with that spectrum's dispersion.", "check_against_measurements": {"summary": "Against measurements on deposited films, at their measured densities, this method's mean error, and its root-mean-square error in a change, were: Young's modulus 15% high and 31% (9 cases, and 4 with no value); index 31% high and 76% (10 cases, and 7 with no value); dielectric constant κ 4% low and 23% (13 cases, and 1 with no value). Over amorphous materials of all sorts, they were 1% high and 2% for 50 bond lengths, and 1% high and 13% for 53 coordination numbers. The index did no better than predicting no change. No formation energy or thermal conductivity was compared.", "properties": {"Young's modulus": {"bar": "missed, with an error in a change of 31%, against a bar of 22% and 143% for predicting no change", "least_change_taken_as_resolved": "37%"}, "dielectric constant κ": {"bar": "missed, with an error in a change of 23%, against a bar of 15% and 40% for predicting no change", "least_change_taken_as_resolved": "27%"}, "mean bond length": {"bar": "missed, with an error in a change of 2.7% among films, against a bar of 2% and 22% for predicting no change", "least_change_taken_as_resolved": "4%"}, "mean coordination number": {"bar": "missed, with an error in a change of 13% (15% among films), against a bar of 10% and 69% for predicting no change", "least_change_taken_as_resolved": "17%"}}, "failed": {"refractive index": "an error in a change of 76%, against a bar of 3.5% and 18% for predicting no change"}}, "caution": "Some of these results are doubtful; see the notes after them.", "atoms_in_the_cell": {"C": 49, "N": 28, "Si": 23}, "density_g_per_cm3": 2.348, "youngs_modulus_gpa": 187.125, "mean_coordination": 3.14, "mean_bond_length_angstrom": 1.644, "formation_energy_ev_per_atom": -0.026, "pressure_gpa": -6.172, "bulk_modulus_gpa": 112.617, "shear_modulus_gpa": 76.498, "failures": [], "structure_from_the_learned_potential": {"cubic_cell_side_angstrom": 10.478, "positions_angstrom": {"C": [[10.194, 7.411, 6.256], [4.144, 0.969, 6.921], [5.382, 5.859, 1.908], [7.425, 5.678, 4.307], [10.359, 8.671, 1.254], [8.203, 5.04, 0.575], [2.998, 7.517, 3.296], [5.412, 9.643, 3.632], [4.93, 4.807, 2.751], [3.988, 1.34, 3.617], [2.82, 2.672, 9.243], [7.903, 6.205, 10.24], [5.117, 0.537, 3.23], [0.47, 6.77, 2.432], [8.864, 7.16, 6.442], [9.803, 4.29, 2.638], [6.031, 1.099, 2.29], [4.887, 4.434, 6.093], [6.911, 2.602, 0.564], [6.021, 2.437, 1.79], [1.29, 5.785, 2.947], [7.83, 3.591, 0.194], [7.82, 8.146, 6.033], [8.842, 3.595, 3.559], [3.53, 4.998, 3.23], [0.851, 8.09, 2.145], [2.662, 6.129, 3.231], [3.007, 3.728, 3.474], [7.684, 8.738, 10.105], [9.777, 6.478, 1.727], [4.762, 2.066, 6.654], [0.942, 10.379, 10.075], [10.415, 9.956, 0.589], [2.278, 7.449, 10.383], [5.878, 6.254, 8.563], [4.044, 2.705, 3.252], [2.725, 9.538, 2.065], [8.115, 4.626, 3.985], [8.303, 7.547, 0.144], [9.218, 5.211, 1.642], [9.374, 7.642, 1.039], [0.728, 4.48, 3.072], [5.505, 3.145, 6.399], [9.006, 3.076, 9.934], [7.775, 9.985, 0.293], [2.136, 8.444, 2.637], [5.123, 3.316, 2.528], [7.249, 9.094, 6.869], [1.637, 3.472, 3.534]], "N": [[7.481, 1.47, 8.093], [5.38, 7.52, 8.222], [0.157, 2.271, 7.752], [3.191, 10.369, 1.379], [9.585, 10.353, 6.98], [10.229, 5.359, 8.147], [5.609, 6.847, 1.353], [3.641, 8.799, 5.922], [3.083, 3.554, 8.382], [1.659, 2.639, 10.067], [3.285, 9.25, 8.551], [6.67, 9.167, 3.328], [7.335, 6.211, 8.888], [5.224, 5.18, 8.542], [0.787, 8.176, 8.244], [9.623, 1.99, 10.41], [3.481, 1.473, 9.683], [2.847, 0.852, 4.31], [0.037, 1.515, 4.796], [1.06, 1.361, 2.019], [5.731, 10.309, 9.156], [2.746, 6.379, 7.457], [5.415, 7.095, 4.722], [8.312, 4.039, 7.223], [7.898, 1.586, 5.604], [8.798, 0.828, 2.747], [1.453, 10.372, 6.496], [2.618, 6.381, 0.197]], "Si": [[0.478, 1.602, 9.325], [1.816, 8.92, 9.354], [2.211, 1.172, 0.529], [7.28, 2.723, 6.847], [4.28, 8.276, 4.405], [8.519, 5.728, 7.636], [9.938, 1.003, 1.471], [3.747, 7.908, 7.496], [7.039, 7.578, 4.404], [3.798, 4.884, 7.618], [8.906, 1.846, 4.211], [0.904, 6.567, 7.548], [4.182, 0.261, 8.664], [5.596, 5.395, 4.695], [9.719, 3.688, 8.203], [0.211, 1.087, 6.452], [7.444, 10.38, 2.137], [7.966, 0.317, 6.846], [6.525, 8.826, 8.607], [1.359, 1.68, 3.695], [3.014, 10.437, 5.861], [6.967, 0.968, 9.748], [0.259, 9.094, 6.869]]}}, "structure_relaxed_by_dft": {"cubic_cell_side_angstrom": 10.478, "positions_angstrom": {"C": [[10.198, 7.378, 6.24], [4.208, 0.939, 6.998], [5.337, 5.859, 1.662], [7.365, 5.625, 4.318], [10.186, 8.718, 1.343], [8.199, 5.026, 0.609], [2.967, 7.548, 3.268], [5.401, 9.69, 3.612], [4.767, 4.741, 2.292], [4.007, 1.38, 3.571], [2.852, 2.656, 9.325], [7.938, 6.142, 10.237], [5.121, 0.557, 3.172], [0.379, 6.835, 2.563], [8.861, 7.096, 6.419], [9.791, 4.284, 2.676], [6.019, 1.079, 2.179], [4.915, 4.516, 6.275], [6.97, 2.559, 0.501], [5.987, 2.391, 1.635], [1.263, 5.83, 2.965], [7.868, 3.578, 0.204], [7.853, 8.105, 5.976], [8.813, 3.547, 3.539], [3.549, 5.012, 3.026], [0.718, 8.186, 2.255], [2.666, 6.158, 3.138], [3.018, 3.752, 3.393], [7.877, 8.657, 9.991], [9.676, 6.509, 1.875], [4.799, 2.065, 6.691], [0.807, 10.408, 10.065], [9.954, 9.976, 0.541], [2.119, 7.486, 10.442], [5.88, 6.263, 8.674], [4.019, 2.716, 3.122], [2.687, 9.512, 2.099], [8.068, 4.586, 3.934], [8.351, 7.497, 0.108], [9.173, 5.228, 1.722], [9.297, 7.639, 1.138], [0.719, 4.506, 3.092], [5.506, 3.155, 6.448], [9.046, 3.094, 9.937], [8.311, 9.958, 0.113], [2.029, 8.496, 2.723], [5.048, 3.311, 2.278], [7.293, 9.046, 6.817], [1.654, 3.509, 3.539]], "N": [[7.531, 1.426, 8.038], [5.434, 7.529, 8.22], [0.182, 2.26, 7.751], [3.149, 10.267, 1.315], [9.581, 10.341, 6.895], [10.238, 5.347, 8.14], [5.619, 6.92, 1.266], [3.636, 8.782, 5.95], [3.14, 3.53, 8.462], [1.672, 2.634, 10.11], [3.303, 9.249, 8.643], [6.677, 9.197, 3.314], [7.361, 6.151, 8.899], [5.16, 5.245, 8.812], [0.789, 8.199, 8.217], [9.68, 2.069, 10.465], [3.489, 1.433, 9.768], [2.897, 0.895, 4.331], [0.052, 1.541, 4.796], [1.081, 1.295, 2.062], [5.852, 10.265, 9.258], [2.749, 6.395, 7.542], [5.464, 7.17, 4.705], [8.329, 4.001, 7.218], [7.87, 1.577, 5.56], [8.785, 0.829, 2.769], [1.473, 10.369, 6.474], [2.405, 6.398, 0.26]], "Si": [[0.506, 1.618, 9.332], [1.759, 8.972, 9.371], [2.16, 1.098, 0.556], [7.273, 2.7, 6.822], [4.274, 8.301, 4.412], [8.521, 5.697, 7.608], [9.961, 1.028, 1.537], [3.749, 7.923, 7.549], [7.091, 7.626, 4.269], [3.818, 4.907, 7.778], [8.905, 1.841, 4.215], [0.917, 6.582, 7.571], [4.256, 0.249, 8.749], [5.688, 5.526, 5.072], [9.749, 3.68, 8.173], [0.228, 1.082, 6.441], [7.465, 10.361, 2.094], [7.95, 0.289, 6.751], [6.627, 8.789, 8.617], [1.397, 1.706, 3.724], [3.074, 10.459, 5.901], [7.17, 0.914, 9.691], [0.267, 9.087, 6.821]]}}, "notes_on_the_results": {"known_limit": "A later test found that the cells of amorphous C₄₉N₂₈Si₂₃ at 2.348 g/cm³ (a packing of 74) have partly unmixed. On average, C is 69% of the atoms in a cell's richer half and 25% in the other, where a random mix would give about 57% and 41%. The means over the cells may therefore depend on their size, and needn't be a uniform film's. "}, "run_times": ["melt and quenches on learned NEPs in LAMMPS, and an anneal on PET-MAD-S 1.6, 6 runs (100 atoms): 4,523 to 5,701 s each on 4 vCPUs (AMD EPYC).", "r²SCAN+rVV10 relaxation in VASP, 5 runs (100 atoms): 369 to 963 s each on 16 vCPUs (AMD EPYC).", "r²SCAN response to a field in VASP, with no result, 3 runs: 58 to 89 s each on 16 vCPUs (AMD EPYC).", "r²SCAN+rVV10 elastic constants in VASP, 5 runs (100 atoms): 768 to 1,051 s each on 16 vCPUs (AMD EPYC, Intel Xeon).", "HSE06 levels in VASP, 4 runs (100 atoms): 94 to 586 s each on 16 vCPUs (AMD EPYC).", "r²SCAN optical spectrum in VASP, 4 runs (100 atoms): 274 to 740 s each on 16 vCPUs (AMD EPYC, Intel Xeon).", "r²SCAN response to a field in VASP (100 atoms): 2,540 s on 16 vCPUs (AMD EPYC).", "r²SCAN+rVV10 force constants in VASP (100 atoms): 537 s on 16 vCPUs (AMD EPYC)."]}